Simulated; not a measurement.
{"conductor": "TaN (WC type)", "boundary": "(11-26) twin boundary", "disorientation_deg": 69, "series": ["The resistance of grain boundaries in TaN (WC type): twins by 180° on planes through [1-100]", "The resistance of the (11-26) twin boundary in WC type conductors"], "method": "Landauer transmission at zero bias between two semi-infinite perfect crystals, from plane-wave PAW DFT in our DFT code, in r²SCAN, PBEsol and LAK (the meta-GGA of Lebeda, Aschebrock and Kümmel), all on one structure. The junction's potential comes from a slab of 300 atoms, with about 25 Å or more of each crystal, k-points that span 57 Å or more, Fermi–Dirac occupations at 300 K and no search for lower electronic states. Each crystal's potential comes from a bulk run of its own. The plane waves fade out smoothly around 510 eV in r²SCAN, 480 eV in PBEsol and 570 eV in LAK. The conductance per area, G, is averaged over the electrons' energies at 300 K, with the atoms at rest, and is summed over 955 inequivalent k-points in r²SCAN, which the program refined. With G₁ and G₂ the perfect crystals' ballistic conductances, the specific resistance is 1/G − (1/G₁ + 1/G₂)/2, a formula that takes the arriving electrons' directions to be randomised. 1 fΩ m² is 10⁻¹⁵ Ω m². In r²SCAN, PBEsol and LAK we left out the program's second self-consistent run, at 300 K and on refined k-points.", "structure_found_by": "The clean boundary is flat, ordered and at 0 K. 1,998 trials on interatomic potentials, ranked by the learned potential PET-MAD, proposed its forms, at the crystal's own composition. r²SCAN relaxed the best in a periodic bicrystal, whose boundaries are about 12 Å apart, and this is the lowest that ended soundly, or the simplest that ties with it. It was then set between two perfect crystals at r²SCAN's lattice, which were held at the offset of that bicrystal's grains, and r²SCAN relaxed the 19 Å between them again, in a slab with about 7 Å or more of each.", "tests": "On 15 ordered grain boundaries in 11 conductors, 25 Å of each crystal in the slab changed the resistance by at most 0.5%. Relaxing a region about 10 Å thicker around each of those boundaries changed its resistance by at most 2%. As a second code, SIESTA with TBtrans repeated 200 of our smaller ordered boundaries in PBEsol, on the same structures and by the same formula. Of those, 95 had a guest, and 183 were drawn at random. It gave no result on 2 more. Our DFT code's whole resistance differed from SIESTA's by a median 1.3%, and by at most 20%.", "lab_check": "We found no usable measurement of the resistance of a boundary or fault in such a compound. On elemental metals' clean boundaries this method missed its lab check, as in earlier studies, since real polycrystals resisted up to several times as much.", "doubts": ["Some of these results are doubtful; see the notes after them."], "results": {"r²SCAN": {"specific_resistance_fOhm_m2": 183, "conductance_per_fOhm_m2": 0.004465, "perfect_crystal's_ballistic_conductance_per_fOhm_m2": 0.0246, "percent_of_channels_reflected": 81.9, "program's_estimate_of_the_k_sum's_error_in_the_conductance_percent": 1.0}, "PBEsol": {"specific_resistance_fOhm_m2": 106, "conductance_per_fOhm_m2": 0.007344, "perfect_crystal's_ballistic_conductance_per_fOhm_m2": 0.0335, "percent_of_channels_reflected": 78.1, "program's_estimate_of_the_k_sum's_error_in_the_conductance_percent": 1.0}, "LAK": {"specific_resistance_fOhm_m2": 294, "conductance_per_fOhm_m2": 0.002891, "perfect_crystal's_ballistic_conductance_per_fOhm_m2": 0.0193, "percent_of_channels_reflected": 85.0, "program's_estimate_of_the_k_sum's_error_in_the_conductance_percent": 1.0}, "PBEsol+SOC": {"no_result": "It ran out of memory."}}, "range_across_methods_as_percent_of_their_mean": 96.5, "resistivity_that_one_such_boundary_across_a_line_every_10_nm_would_add_uOhm_cm": {"r²SCAN": 1830, "PBEsol": 1060, "LAK": 2940}, "copper_calculated_likewise": {"boundary": "Σ5 (210)[001] symmetric tilt boundary", "specific_resistance_fOhm_m2": {"r²SCAN": 0.142, "PBEsol": 0.14, "LAK": 0.146}, "this_boundary's_over_that": {"r²SCAN": 1300, "PBEsol": 760, "LAK": 2000}}, "the_boundary": {"about": "In r²SCAN, for the clean boundary in the periodic bicrystal. A bond joins unlike atoms within 2.78 Å. An atom is disturbed if its neighbours lie, as a root mean square, over a tenth of the shortest bond from their places in either grain.", "lattice_constants_A": [2.937, 2.937, 2.885], "energy_J_m2": 2.703, "excess_volume_A3_per_A2": 0.42, "repeat's_area_A2": 47.1, "the_boundary's_plane_is": "no mirror or glide plane", "disturbed_atoms_per_nm2": 46.7, "net_bonds_missing_per_nm2": 17.0, "shortest_distances_A": {"bicrystal": {"N–N": 2.6, "N–Ta": 2.04, "Ta–Ta": 2.79}, "bulk": {"N–N": 2.88, "N–Ta": 2.23, "Ta–Ta": 2.88}}}, "its_electrons": {"method": "r²SCAN", "percent_reflected_at_0.15_eV_below_the_Fermi_level_at_it_and_0.15_eV_above": [75, 81, 91], "least_and_most_Bader_charge_e": {"between_the_crystals": {"N": [-1.71, -1.61], "Ta": [1.38, 1.77]}, "in_the_lower_crystal": {"N": -1.66, "Ta": 1.66}}}, "structure": {"repeat_in_the_plane_A": [[5.0862, 0.0, 0.0], [0.0, 9.2698, 0.0]], "lower_crystal": {"fills_the_heights_below_A": 2.493, "vectors_A": [[5.0862, 0.0, 0.0], [0.0, 9.2698, 0.0], [-2.5431, 1.3953, 0.4569]], "atoms_A": [["Ta", 0.437, 1.371, 4.092], ["N", 1.284, 2.317, 5.92]]}, "atoms_between_A": [["N", 3.827, 1.819, 2.726], ["Ta", 2.98, 6.457, 2.719], ["N", 1.285, 3.214, 3.179], ["Ta", 0.436, 7.853, 3.178], ["N", 3.827, 4.611, 3.633], ["Ta", 2.979, 9.245, 3.641], ["N", 1.284, 6.01, 4.086], ["Ta", 0.436, 1.369, 4.097], ["N", 3.824, 7.409, 4.552], ["Ta", 2.981, 2.764, 4.549], ["N", 1.286, 8.802, 5.016], ["Ta", 0.438, 4.163, 4.997], ["N", 3.827, 0.919, 5.474], ["Ta", 2.979, 5.563, 5.452], ["N", 1.285, 2.313, 5.921], ["Ta", 0.434, 6.962, 5.909], ["N", 3.832, 3.71, 6.361], ["Ta", 2.977, 8.348, 6.406], ["N", 1.291, 5.11, 6.799], ["Ta", 0.43, 0.47, 6.855], ["N", 3.811, 6.518, 7.279], ["Ta", 2.981, 1.867, 7.302], ["Ta", 0.446, 3.266, 7.731], ["N", 1.287, 7.915, 7.756], ["Ta", 2.998, 4.653, 8.175], ["N", 3.81, 0.024, 8.248], ["Ta", 0.432, 6.066, 8.592], ["N", 1.268, 1.438, 8.667], ["N", 3.838, 2.827, 9.113], ["Ta", 2.951, 7.419, 9.225], ["N", 1.347, 4.264, 9.549], ["Ta", 0.409, 8.824, 9.627], ["N", 3.862, 5.558, 9.862], ["Ta", 2.944, 1.013, 10.054], ["N", 1.205, 6.997, 10.317], ["Ta", 0.45, 2.486, 10.455], ["Ta", 3.019, 3.907, 11.006], ["N", 3.76, 8.457, 11.178], ["N", 1.266, 0.64, 11.238], ["Ta", 0.408, 5.303, 11.278], ["Ta", 4.678, 0.668, 12.401], ["N", 3.821, 5.275, 12.441], ["N", 1.326, 3.822, 12.501], ["Ta", 2.068, 8.542, 12.672], ["Ta", 4.636, 7.121, 13.224], ["N", 3.881, 2.363, 13.361], ["Ta", 2.142, 5.648, 13.624], ["N", 1.224, 0.923, 13.817], ["Ta", 4.677, 4.19, 14.051], ["N", 3.74, 8.899, 14.13], ["Ta", 2.136, 2.785, 14.454], ["N", 1.249, 7.462, 14.565], ["N", 3.818, 6.073, 15.012], ["Ta", 4.654, 1.431, 15.086], ["N", 1.276, 4.659, 15.43], ["Ta", 2.088, 0.018, 15.503], ["N", 3.799, 3.28, 15.922], ["Ta", 4.64, 7.901, 15.947], ["Ta", 2.105, 6.502, 16.377], ["N", 1.276, 1.883, 16.4], ["Ta", 4.656, 5.105, 16.823], ["N", 3.795, 0.475, 16.879], ["Ta", 2.109, 3.713, 17.273], ["N", 1.254, 8.345, 17.317], ["N", 3.801, 6.948, 17.757], ["Ta", 4.652, 2.327, 17.769], ["N", 1.259, 5.554, 18.205], ["Ta", 2.107, 0.928, 18.227], ["N", 3.8, 4.167, 18.663], ["Ta", 4.648, 8.797, 18.682], ["N", 1.262, 2.774, 19.127], ["Ta", 2.106, 7.399, 19.13], ["N", 3.802, 1.375, 19.593], ["Ta", 4.65, 6.004, 19.582], ["N", 1.259, 9.246, 20.046], ["Ta", 2.107, 4.61, 20.038], ["N", 3.802, 7.848, 20.499], ["Ta", 4.65, 3.218, 20.501], ["N", 1.259, 6.454, 20.952], ["Ta", 2.106, 1.822, 20.96]], "upper_crystal": {"fills_the_heights_above_A": 21.186, "vectors_A": [[-5.0862, 0.0, 0.0], [0.0, -9.2698, 0.0], [2.5431, -1.3953, 0.4569]], "atoms_A": [["Ta", 4.649, 7.899, 15.931], ["N", 3.802, 6.952, 17.759]]}}, "notes_on_the_results": {"doubts": ["In r²SCAN, PBEsol and LAK: a crystal has few channels. "]}, "run_times": ["r²SCAN relaxation between two leads, in our DFT code (140 atoms): 246 s on 32 vCPUs (AMD EPYC).", "r²SCAN transmission in our DFT code, in which at least one calculation stopped for want of memory: 573 s on 32 vCPUs (Intel Xeon).", "r²SCAN transmission in our DFT code (300 atoms): 685 s on one H100.", "PBEsol transmission in our DFT code, in which at least one calculation stopped for want of memory: 180 s on 32 vCPUs (AMD EPYC).", "PBEsol transmission in our DFT code (300 atoms): 974 s on one H100.", "LAK transmission in our DFT code, in which at least one calculation stopped for want of memory: 5 s on 32 vCPUs (Intel Xeon).", "LAK transmission in our DFT code (300 atoms): 741 s on one H100.", "transmission in our DFT code, with no result as it ran out of memory, 2 runs: 5 to 6 s each on one H100.", "PBEsol+SOC transmission in our DFT code, in which at least one calculation stopped for want of memory, 2 runs: 3 s each on 32 vCPUs (AMD EPYC)."]}